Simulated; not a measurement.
{"formula": "ScCu2Zn4", "space_group": "I4/mmm", "property": "optical response and colour of a metal", "method": {"name": "r²SCAN", "program": "dft", "known_error": "In our tests on 21 metals, its reflectance near 633 nm missed the measured one by 4 percentage points in the median, but by 19 to 28 in copper, TiN and AuAl₂, and in an earlier test by 38 in VN."}, "notes": ["The spectrum is that of independent particles, without local fields or spin–orbit coupling. The free electrons' damping isn't calculated, but taken as 0.1 eV. The transitions between bands are smeared by 0.1 eV, and their lifetimes, which would smooth peaks and dips, are left out.", "A reflectance is a flat surface's at normal incidence, and the colour is that of its mirror reflection in daylight. They and ε are means over polarisations. The film is free-standing and has that mean ε, and the sunlight is AM1.5G. The sphere is far smaller than the wavelength, and a value for a range is a mean over photon energy. The dip is the lowest clear local minimum from 390 to 750 nm, and its place is only rough.", "r²SCAN puts the filled d bands of Cu too high, so any transitions from them begin too low, in a true metal by some tenths of an eV.", "The lowest plasmon is taken as the first energy at which ε₁ rises through zero with an ε₂ under 2, or under 5 if that zero is sharp. The strongest peak of energy loss can lie far higher. Over 8 eV ε₁ often grazes zero, so the plasmon can be many eV wide, and another zero could have counted. Its energy hasn't been tested against measurement."], "values": {"unscreened_plasma_energy_of_free_electrons_eV": 5.28, "least_unscreened_plasma_energy_over_polarisations_eV": 5.02, "polarisation_of_plasmon_and_onset": "along c", "lowest_plasmon_eV": 13.35, "interband_onset_eV": null, "reflectance_percent": {"450 nm": 51, "550 nm": 54, "633 nm": 58, "650 nm": 58}, "permittivity_at_633_nm": {"ε1": -3.8, "ε2": 20}, "dip_in_reflectance": {"wavelength_nm": 440, "reflectance_percent": 50}, "interband_ε2": {"0.5 eV": 43, "0.75 eV": 38, "1 eV": 39, "1.25 eV": 27, "1.5 eV": 21, "2 eV": 19, "3 eV": 15, "5 eV": 8.2}, "plasmonic_quality_−ε1/ε2_at_633_nm": 0.19, "colour_CIELAB": {"L*": 79, "a*": 3, "b*": 4, "C*": 4}, "sunlight_absorbed_by_an_opaque_piece_percent": 38, "daylight_through_a_10_nm_film_percent": 26, "width_of_hyperbolic_range_eV": 0.0, "absorption_of_a_small_sphere_in_water_um2_per_um3": {"400 to 700 nm": 16, "700 to 1350 nm": 5.4}, "mean_interband_ε2_from_800_to_2500_nm": 34}, "structure": {"cell": {"a": 6.366, "c": 4.909}, "sites": [["Sc", "2a", 0, 0, 0], ["Cu", "4d", 0, 0.5, 0.25], ["Zn", "8h", 0.305, 0.305, 0]], "relaxed_in": "r²SCAN", "starting_structure": "a calculated one from the Alexandria database"}, "ground_state": {"method": "r²SCAN", "program": "dft", "energy_above_hull_meV_per_atom": 17, "magnetic_order": "none"}, "notes_on_the_results": {"notes": ["The free electrons' plasma energy is 5.28 eV (5.0 across c and 5.8 along c). The plasmon is given for light polarised along c, where the crystal conducts best. That polarisation's ε₁ first rises through zero at 2.92 eV, but with an ε₂ of 11 that is too damped to count as a plasmon. The lowest zero that is sharp, or has little loss, is the plasmon at 13.35 eV.", "For light polarised along c, the ε₂ of the transitions between bands is already over 1 at 0.3 eV, the lowest energy that is looked at, so no onset is given. A clear window, in which it stays under 1 just above the plasmon, is looked for only where the plasmon lies under 5 eV.", "The absorption of a small sphere of it in water has no strong, clear peak between 0.5 and 5 eV, but rises to 63 μm² per μm³ by 5 eV. The sphere's plasmon needs ε₁ near −3.5 and a small ε₂.", "From 2.93 eV to 3.89 eV, ε₁ is negative for one polarisation and positive for another, and that is the widest of several such stretches. But to count as hyperbolic it has to be larger in size than ε₂ in both, and no such range is 0.05 eV wide. Within that stretch it comes nearest at 3.64 eV, where ε is −5.3 + 12i across c and 1.6 + 12i along c."]}, "run_times": {"this_property": ["r²SCAN single point with independent-particle optics (7 atoms, 9×9×9 k-mesh, 87 bands, k·p interpolation between the k-points): 56 s on 4 vCPUs (AMD EPYC)."]}}